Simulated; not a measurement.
{"formula": "CrTi3S6", "space_group": "P-31c", "property": "altermagnetism and spin splitting", "method": {"name": "r²SCAN", "program": "dft", "known_error": "Its classing of a given order agreed with a second analysis for all 137 antiferromagnets in our tests, so it is as sure as the calculated order and structure."}, "notes": ["The remaining notes are on the crystal's structure and ground state.", "Without a U, r²SCAN can turn an insulating sulfide or selenide with moments into a metal, as r²SCAN did GaV₄S₈ in our tests, though most such metals had no gap in HSE06 either.", "r²SCAN can give a metal moments that are too large, or that the real one lacks, and can choose the wrong order."], "values": {"is_altermagnet": false, "largest_spin_moment_within_a_sphere_μB": 3.04}, "structure": {"cell": {"a": 5.915, "c": 11.682}, "sites": [["Cr", "2c", "1/3", "2/3", 0.25], ["Ti", "2b", 0, 0, 0], ["Ti", "4f", "1/3", "2/3", 0.508], ["S", "12i", 0.0065, 0.3362, 0.1236]], "relaxed_in": "r²SCAN", "starting_structure": "a calculated one from the Open Quantum Materials Database"}, "ground_state": {"method": "r²SCAN", "program": "dft", "energy_above_hull_meV_per_atom": 2, "magnetic_order": "antiferromagnetic"}, "notes_on_the_results": {"notes": ["In the calculated order, spins are parallel out to 5.91 Å, and opposed in all of the Cr–Cr pairs at 6.77 Å and in all at 8.99 Å. The real crystal's pattern can be another.", "It isn't an altermagnet, since an inversion takes one spin's atoms to the other's, which makes the two spins' bands the same at every k-point. None of the orders that were searched is one."]}}